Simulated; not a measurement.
{"formula": "LiSc3I8", "space_group": "R-3m", "property": "magnetic moments under pressure", "method": {"name": "r²SCAN+rVV10, from cells of slightly less and more volume with the shape and atoms relaxed, at 0 K", "program": "dft", "known_error": "In our tests of r²SCAN on three strongly magnetic metals, the net moment's fall with pressure was within 12% of the measured one in two of them, but three times too small in YFe₂, and in 29 crystals whose d ln m/d ln V was 1 or more, another meta-GGA found no magnetic order in half, and typically differed by a factor of two in the rest."}, "notes": ["Its molecules, chains or layers are only weakly bound to one another, so the modulus, and any slope per GPa, is rough.", "The values leave out spin–orbit coupling.", "The remaining notes are on the crystal's structure and ground state.", "Without a U, r²SCAN+rVV10 can turn an insulating oxide or halide with moments into a metal.", "r²SCAN+rVV10 can give a metal moments that are too large, or that the real one lacks, and can choose the wrong order."], "caution": "The crystal's structure or ground state is in some doubt; see the notes after the results.", "structure": {"cell": {"a": 8.223, "c": 20.936}, "sites": [["Li", "3a", 0, 0, 0], ["Sc", "9e", 0.5, 0, 0], ["I", "6c", 0, 0, 0.249], ["I", "18h", 0.1661, 0.8339, 0.5848]], "relaxed_in": "r²SCAN+rVV10", "starting_structure": "a calculated one from the Alexandria database"}, "values": {"log_moment_slope_with_log_volume": 0.08, "hydrostatic_bulk_modulus_GPa": 16.9}, "ground_state": {"method": "r²SCAN+rVV10", "program": "dft", "energy_above_hull_meV_per_atom": 1, "magnetic_order": "ferromagnetic", "kind_of_order_is_decided_in_this_method": false}, "notes_on_the_results": {"notes": ["With 2% less and more volume (steps of 0.02 in ln V), and the shape and atoms relaxed, in the same magnetic order, the pressure changes by +0.37 and −0.31 GPa, which is a bulk modulus of 16.9 GPa. Each 1% of volume changes a by 0.23% and c by 0.54%.", "The integral of the spin density's size, which is 0.18 μB per atom, changes by −0.16% when squeezed and by +0.15% when stretched, so d ln m/d ln V is 0.08. The net moment doesn't change.", "The remaining notes are on the crystal's structure and ground state.", "The crystal's relaxation began in space group C2/m with 12 atoms in the primitive cell, and ended within 0.03 Å of the higher symmetry of space group R-3m.", "The magnetic order is undecided, since the lowest states are too close to rank with confidence."]}, "run_times": {"this_property": ["r²SCAN+rVV10 relaxation in a fixed cell, 9 runs (12 atoms, 6×6×6 k-mesh, spin-polarised): from 20 s (1 step) to 2.2 min (3 steps) on 16 vCPUs, summing to 11 min."]}}